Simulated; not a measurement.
{"formula": "CaAuZnGa2", "space_group": "Imm2", "property": "Bader charges", "method": {"name": "r²SCAN, with Bader's analysis of the density", "program": "our DFT code", "known_error": "In our tests on over 100 crystals, our DFT code's and VASP's mean charges of an element differed by 0.01 e in the median, and by about 0.3 e at most, in perchlorates, where our DFT code's match a calculation with all the electrons."}, "notes": ["Sites are numbered by element in the order of the structure's list, and are given only where an element's atoms differ by 0.05 e or more.", "A Bader charge is not an oxidation state: in a salt it's usually smaller, and in an alloy it also counts how the atoms share the space.", "Our own script averages the atoms' charges, and gives any maximum of the density on a bond between two like atoms of a non-metal or metalloid to those atoms.", "Electrons between the atoms, as in an electride, count as an atom's unless the density has a maximum there.", "The values leave out spin–orbit coupling."], "structure": {"cell": {"a": 4.151, "b": 4.219, "c": 11.171}, "sites": [["Ca", "2a", 0, 0, 0], ["Au", "2a", 0, 0, 0.3893], ["Zn", "2b", 0, 0.5, 0.7438], ["Ga", "2a", 0, 0, 0.6152], ["Ga", "2b", 0, 0.5, 0.2506]], "relaxed_in": "r²SCAN", "starting_structure": "a calculated one from the Alexandria database"}, "values": {"mean_charges_e": {"Ca": 1.44, "Au": -1.26, "Zn": 0.11, "Ga": -0.15}, "charges_of_unlike_sites_e": {"Ga1": -0.37, "Ga2": 0.08}, "mean_basin_volumes_Å3": {"Ca": 14.3, "Au": 28.0, "Zn": 16.5, "Ga": 19.5}}, "ground_state": {"method": "r²SCAN", "program": "our DFT code", "energy_above_hull_meV_per_atom": 4, "magnetic_order": "none"}, "run_times": {"this_property": ["Our DFT code, r²SCAN single point with Bader charges (5 atoms, 864 k-points): 29 s on 4 vCPUs (AMD EPYC)."]}}